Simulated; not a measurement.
{"formula": "Zn4P6N12Se", "space_group": "I-43m", "property": "surface energy and band edges", "of": {"face": "(2 1 1)", "terminations": ["2 N, with N at 0.33 Å beneath it as cut", "2 P, with 2 N at 0.25 Å beneath it as cut"]}, "method": {"name": "r²SCAN on a slab", "program": "dft"}, "notes": ["The cut breaks 4.8 P–N (1.63 Å), 3.6 Zn–N (2.02 Å) and 1.2 Zn–Se (2.45 Å) bonds per nm², for the two new faces together.", "The slab's two sides differ, so its energy and stress are their means, and any pair of numbers is in the order of the terminations.", "The slab is bare and stoichiometric. A learned potential (PET-OMat) chose its cut.", "The remaining notes are on the crystal's structure and ground state.", "The gap in r²SCAN is typically 20 to 30% too narrow, by our tests."], "caution": "Some of these results are doubtful; see the notes after them.", "structure": {"cell": {"a": 8.226}, "sites": [["Zn", "8c", 0.1716, 0.1716, 0.1716], ["P", "12d", 0.25, 0.5, 0], ["N", "24g", 0.141, 0.141, 0.4128], ["Se", "2a", 0, 0, 0]], "relaxed_in": "r²SCAN", "starting_structure": "a calculated one from the Open Quantum Materials Database", "slab": {"atoms": 138, "thickness_A": 20.1, "surface_cell": {"a": 7.12, "b": 11.63, "gamma": 90.0}}}, "values": {"mean_surface_energy_J_per_m2": null, "ionisation_energy_eV": null, "electron_affinity_eV": null}, "ground_state": {"method": "r²SCAN", "program": "dft", "energy_above_hull_meV_per_atom": 0, "magnetic_order": "none"}, "notes_on_the_results": {"notes": ["As cut, the slab has an electric field inside, from a polar cut or from charge that passes between its sides, and it wasn't relaxed. Another termination of this face needn't have one. Such a field tilts a slab's levels, and makes its energy depend on its thickness. So its figures are unreliable, and none is given as a value."], "on_the_method": {"known_error": "None applies, since it gives no value."}}, "run_times": {"this_property": ["The learned potential PET-OMat, first guess at the structure, which DFT may not use (23 atoms): 7 s on 4 vCPUs (AMD EPYC).", "The learned potential PET-OMat, screening and relaxations of candidate slabs, 5 runs: from 2.7 min (at most 128 atoms, 1 face) to 7.6 min (at most 200 atoms, 2 faces) on 16 vCPUs, summing to 24 min.", "r²SCAN single point, 22 runs: from 18 s (92 atoms, 2 k-points, cell with vacuum) to 7.1 min (138 atoms, 40 k-points, cell with vacuum) on 16 vCPUs (AMD EPYC), summing to 48 min.", "r²SCAN single point, 5 runs: from 12 s (23 atoms, 54 k-points) to 73 s (46 atoms, 30 k-points) on 4 vCPUs (AMD EPYC), summing to 3.1 min.", "r²SCAN relaxation in a fixed cell, 10 runs (cell with vacuum): from 31 s (69 atoms, 4 k-points, 7 steps) to 14 min (115 atoms, 25 k-points, 16 steps) on 16 vCPUs (AMD EPYC), summing to 40 min.", "HSE06 single point with band energies (23 atoms, 3×3×3 k-mesh, bands at 4 k-points): 37 s on 16 vCPUs (AMD EPYC).", "r²SCAN single point with band energies (23 atoms, 3×3×3 k-mesh, bands at 1 k-point): 8 s on 4 vCPUs (AMD EPYC).", "r²SCAN single point with band energies, 2 runs (cell with vacuum): 95 s (115 atoms, 9 k-points, bands at 16 k-points) and 3.3 min (138 atoms, 6 k-points, bands at 17 k-points) on 16 vCPUs (AMD EPYC).", "HSE06 single point, 3 runs (cell with vacuum): from 15 min (69 atoms, 4 k-points) to 1.7 h (69 atoms, 9 k-points) on 16 vCPUs (AMD EPYC), summing to 2.3 h.", "HSE06 single point (92 atoms, 6 k-points, cell with vacuum): 82 min on 32 vCPUs (AMD EPYC).", "Together these used 112 vCPU-hours.", "These runs were for 6 cuts of its faces together."]}}